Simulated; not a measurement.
{"title": "The resistivity that dilute Cl adds to LaSi2", "method": "Plane-wave PAW DFT in our DFT code, at 570 eV with a Fermi–Dirac smearing of 0.1 eV. In a small cell of 54 sites, r²SCAN relaxed each defect from one or more shaken starts with no symmetry, and the lowest end was searched for lower electronic and magnetic states in each functional but LAK, which is run without spin, and only where r²SCAN finds no moment. A moment that gains under 0.01 eV is dropped. That form, and up to two within 0.2 eV of it, were then relaxed with their symmetry held in a large cell of 216 sites at the crystal's own lattice, which chose between them. The resistivity is that of a lone defect in the infinite metal, to all orders in the large cell's self-consistent potential (on 3×3×3 k-points), and is averaged over its equivalent sites and orientations. One at.% is one defect for each 100 of the crystal's atoms. At the La site, a separate search in that small cell began with the guest in holes beside the empty site, or in the place of an unlike neighbour that had moved onto it. A few of its lowest new ends were further starts, and were ranked in the large cell too. One is taken if it's lower by about 0.02 eV or more. PBEsol, RPBE and LAK take the same structure, scaled to their own volume of the crystal. It's the cold, dilute limit, with no phonons, clusters or Kondo effect, and with no spin–orbit coupling unless that is named.", "our tests": "In our r²SCAN tests on about ten symmetric defects in six good metals, a denser mesh or a smearing of 0.04 eV changed the resistivity by at most 2%, and a cell of half the size by at most 4% (or 5% for one very weak scatterer). On 28 impurities' places, about twice as many fresh starts of the same kinds found nothing lower by more than about 0.01 eV, but other kinds of start often did. The functionals' spread is no bound on the error. Every guest between the sites also had a separate search, which began with it in a host atom's place. That found a lower form for about one in twelve, all in compounds, and their records give that form or tell of it. About half of all the guests between the sites also had a wider search in VASP, which led to a form lower than ours for about 4% of them, so some of the rest probably have one too. Where H, B, C, N, O, F, P, S, Cl or Ar stands for a host atom, it was also searched from farther off that site. That found a lower form or pair at about one site in five, as their records say. Other guests had that search only in a few roomy hosts. About 600 of the searched sites also had a wider search in VASP, which led to a still lower form or pair at about 4% of them, so some of the rest probably have one too.", "lab check": "This method passed its lab check on elemental metals. The main method differed from the measured residual resistivities of 67 solutes and vacancies, in 12 elemental metals, by 30% on average, where our limit for passing is 35%. The 6 vacancies were off by a factor of 1.6 on average (5 too high), and the 12 solutes in cobalt by a factor of 1.6 on average (11 too low). The worst was a magnetic solute, too low by a factor of 4.9 in r²SCAN, but within a quarter in three other functionals. The main method differed from 6 less certain values, among them Ru's only two, by a factor of 2.3 on average. We found no measurement for Rh, Ir or a compound.", "host": {"formula": "LaSi2", "structure": "ThSi2 type", "space group": "I4_1/amd (141)", "a, b and c in r²SCAN, Å": [4.372, 4.372, 13.724]}, "defects": [{"defect": "Cl between the sites", "the added resistivity in the dilute limit, in µΩ·cm per at.%, as a mean over directions": {"r²SCAN": 21.9, "PBEsol": 20.6, "RPBE": 22.5, "LAK": 22.3}, "the methods' range, as % of their mean": 9, "that resistivity along each axis, in r²SCAN": {"a": 19.5, "c": 26.6}, "that resistivity from the small cell, in r²SCAN": {"relaxed": 20.4}, "the relaxed defect, in r²SCAN": {"nearest atoms' distances from it, Å (and those of their sites in the perfect crystal)": ["2 Si at 2.63 (2.21)", "2 La at 2.69 (2.35)", "1 La at 2.71 (2.56)", "2 Si at 3.09 (2.99)", "1 Si at 3.15 (3.13)"], "largest move of a host atom, Å": 0.42, "swelling of the crystal at a fixed number of sites, Å³, from the stress": 28.1, "Bader charge, e": -0.81, "host atoms' median Bader charges, e": {"La": 1.43, "Si": -0.72}}, "search": {"starts": 4, "of which ended in this form": 4}}, {"defect": "Cl bound to a vacancy on the La site", "the added resistivity in the dilute limit, in µΩ·cm per at.%, as a mean over directions": {"r²SCAN": 22.4, "PBEsol": 20.9, "RPBE": 23.3, "LAK": 22.7}, "the methods' range, as % of their mean": 11, "that resistivity along each axis, in r²SCAN": {"a": 20.9, "c": 25.5}, "that resistivity from the small cell, in r²SCAN": {"relaxed": 21.1, "with the host's atoms left on their sites": 20.1}, "the relaxed defect, in r²SCAN": {"nearest atoms' distances from it, Å (and those of their sites in the perfect crystal)": ["2 Si at 2.80 (2.56)", "2 La at 3.11 (3.32)", "4 Si at 3.21 (3.10)"], "largest move of a host atom, Å": 0.26, "distance from the site's middle, Å": 0.93, "swelling of the crystal at a fixed number of sites, Å³, from the stress": 2.9, "Bader charge, e": -0.73, "host atoms' median Bader charges, e": {"La": 1.43, "Si": -0.72}}, "search": {"starts": 3, "of which ended in this form": 1, "next lowest ends, in r²SCAN": [{"eV higher, in the large cell": -0.02, "nearest atoms": {"Si": 1}, "shortest distance, Å": 2.27}, {"eV higher, in the large cell": 0.02, "nearest atoms": {"Si": 12}, "shortest distance, Å": 3.12}]}, "doubts": ["Some of these results are doubtful; see the notes after them."], "notes_on_the_results": {"doubts": ["Another form lies within 0.04 eV, and may be the real one."]}}, {"defect": "Cl bound to a vacancy on the Si site", "the added resistivity in the dilute limit, in µΩ·cm per at.%, as a mean over directions": {"r²SCAN": 27.8, "PBEsol": 26.0, "RPBE": 28.5, "LAK": 27.9}, "the methods' range, as % of their mean": 9, "that resistivity along each axis, in r²SCAN": {"a": 27.8, "c": 27.8}, "that resistivity from the small cell, in r²SCAN": {"relaxed": 26.4, "with the host's atoms left on their sites": 22.1}, "the relaxed defect, in r²SCAN": {"nearest atoms' distances from it, Å (and those of their sites in the perfect crystal)": ["1 La at 2.69 (2.49)", "2 La at 2.76 (2.63)", "1 Si at 2.82 (2.61)", "2 Si at 3.00 (2.76)", "1 Si at 3.29 (3.13)"], "largest move of a host atom, Å": 0.26, "distance from the site's middle, Å": 1.25, "swelling of the crystal at a fixed number of sites, Å³, from the stress": 20.2, "Bader charge, e": -0.8, "host atoms' median Bader charges, e": {"La": 1.43, "Si": -0.72}}, "search": {"starts": 2, "of which ended in this form": 2}}], "where it sits": {"about": "Each place's energy over the lowest one's, in eV, with any host atom that it replaces returned to the crystal. Vibrations are left out, and this doesn't say how much dissolves. The energies depend on the host's chemical potentials, and are given at the two outer bounds, where one of its own point defects costs nothing. A compound that forms a second phase first can stop an eV or more short of either. A functional is left out if those defects lack it, or if in it they would form by themselves. A place that is lowest at both bounds is lowest at any composition, and otherwise these don't settle it.", "at the bound that is rich in La": {"between the sites": {"r²SCAN": 1.51, "PBEsol": 1.26, "RPBE": 1.35}, "bound to a vacancy on the La site": {"r²SCAN": 2.39, "PBEsol": 2.86, "RPBE": 2.27}, "bound to a vacancy on the Si site": {"r²SCAN": 0.0, "PBEsol": 0.0, "RPBE": 0.0}}, "at the bound that is rich in Si": {"between the sites": {"r²SCAN": 1.45, "PBEsol": 1.32, "RPBE": 1.32}, "bound to a vacancy on the La site": {"r²SCAN": 0.0, "PBEsol": 0.0, "RPBE": 0.0}, "bound to a vacancy on the Si site": {"r²SCAN": 1.1, "PBEsol": 1.53, "RPBE": 1.09}}, "halfway between those": {"between the sites": {"r²SCAN": 0.93, "PBEsol": 0.53, "RPBE": 0.79}, "bound to a vacancy on the La site": {"r²SCAN": 0.65, "PBEsol": 0.67, "RPBE": 0.59}, "bound to a vacancy on the Si site": {"r²SCAN": 0.0, "PBEsol": 0.0, "RPBE": 0.0}}}, "series": ["The resistivity of Cl between the sites in conductors for wiring", "The resistivity of foreign atoms between the sites of LaSi2", "The resistivity of Cl in place of an atom in conductors for wiring", "The resistivity of foreign atoms on the La site of LaSi2", "The resistivity of foreign atoms on the Si site of LaSi2"], "structures, in r²SCAN": {"crystal": {"primitive vectors, Å": [[0.0, -4.3717, 0.0], [-4.3717, 0.0, 0.0], [2.1859, -2.1859, -6.8622]], "atoms, Å": ["La -2.1859 -2.1859 0", "La 0 -2.1859 -3.4311", "Si -2.1859 -4.3717 -2.2624", "Si -2.1859 -2.1859 -5.6935", "Si -2.1859 -4.3717 -4.5998", "Si 0 -4.3717 -1.1687"], "supercell, in primitive vectors": [[3, -3, 0], [3, 3, 0], [2, 1, 2]]}, "Cl between the sites": {"place in the crystal, Å": [0.0, -2.186, -5.99], "nearest atoms, from there": ["Cl 0 0 0", "Si -2.61 0 0.301", "Si 2.61 0 0.301", "La 0 2.522 -0.925", "La 0 -2.522 -0.925", "La 0 0 2.71", "Si 2.29 0 -2.069", "Si -2.29 0 -2.069", "Si 0 0 -3.148", "Si -2.216 -2.178 1.395", "Si 2.216 2.178 1.395", "Si 2.216 -2.178 1.395", "Si -2.216 2.178 1.395", "Si -2.208 -2.187 3.741", "Si 2.208 2.187 3.741", "Si 2.208 -2.187 3.741", "Si -2.208 2.187 3.741", "Si 2.22 -4.406 0.287", "Si -2.22 -4.406 0.287", "Si 2.22 4.406 0.287", "Si -2.22 4.406 0.287", "La 4.423 -2.224 -0.879", "La 4.423 2.224 -0.879", "La -4.423 2.224 -0.879", "La -4.423 -2.224 -0.879", "La 0 -4.372 2.555", "La 0 4.372 2.555"]}, "Cl bound to a vacancy on the La site": {"place in the crystal, Å": [-2.186, -2.186, 0.0], "nearest atoms, from there": ["Cl 0 0 0.928", "Si 0 -2.12 -2.222", "Si 0 2.12 -2.222", "Si 2.18 -2.196 -1.151", "Si -2.18 2.196 -1.151", "Si -2.18 -2.196 -1.151", "Si 2.18 2.196 -1.151", "Si 2.449 0 2.286", "Si -2.449 0 2.286", "Si 2.327 2.203 1.164", "Si -2.327 2.203 1.164", "Si 2.327 -2.203 1.164", "Si -2.327 -2.203 1.164", "La 0 2.067 3.253", "La 0 -2.067 3.253", "La 2.169 0 -3.373", "La -2.169 0 -3.373", "La 0 -4.392 -0.002", "La 0 4.392 -0.002", "La -4.456 0 -0.014", "La 4.456 0 -0.014", "Si 0 -2.212 -4.552", "Si 0 2.212 -4.552", "Si 2.234 0 4.565", "Si -2.234 0 4.565"]}, "Cl bound to a vacancy on the Si site": {"place in the crystal, Å": [-2.186, -4.372, -2.262], "nearest atoms, from there": ["Cl 0 1.246 -0.046", "Si 0 -0.237 -2.44", "Si 2.393 -0.099 1.156", "Si -2.393 -0.099 1.156", "La 0 -2.129 2.274", "La 2.211 -2.176 -1.2", "La -2.211 -2.176 -1.2", "La 0 2.318 2.42", "La 2.333 2.19 -1.172", "La -2.333 2.19 -1.172", "Si 0 2.035 -3.435", "Si 2.207 0.001 3.466", "Si -2.207 0.001 3.466", "Si 0 -2.242 -3.593", "Si 0 -4.273 -0.012", "Si -4.475 -0.02 -0.002", "Si 4.475 -0.02 -0.002", "Si 0 4.532 0.009", "Si 0 4.285 -2.324", "Si 0 -4.344 -2.364", "Si -4.392 -0.009 -2.344", "Si 4.392 -0.009 -2.344", "Si 2.184 -4.345 1.094", "Si -2.184 -4.345 1.094", "Si -2.18 4.363 1.095", "Si 2.18 4.363 1.095"]}}, "run_times": ["r²SCAN relaxation of the perfect crystal in our DFT code (6 atoms): 27 s on 8 vCPUs (Intel Xeon).", "r²SCAN relaxations from several starts, without symmetry, in our DFT code, 4 runs (54 to 55 atoms): 195 to 847 s each on 16 vCPUs (AMD EPYC, AMD EPYC 9R45).", "r²SCAN relaxation in our DFT code, 6 runs (216 to 217 atoms): 197 to 941 s each on 16 vCPUs (AMD EPYC 9755, Intel Xeon, Intel Xeon 6975P-C).", "r²SCAN search for lower electronic states in our DFT code, 3 runs (54 to 55 atoms): 237 to 355 s each on 16 vCPUs (AMD EPYC 9755, Intel Xeon).", "PBEsol stresses of the perfect crystal, for its volume, in our DFT code (6 atoms): 59 s on 8 vCPUs (AMD EPYC).", "PBEsol search for lower electronic states in our DFT code, 3 runs (54 to 55 atoms): 161 to 209 s each on 16 vCPUs (AMD EPYC 9755).", "RPBE stresses of the perfect crystal, for its volume, in our DFT code (6 atoms): 58 s on 8 vCPUs (AMD EPYC).", "RPBE search for lower electronic states in our DFT code, 3 runs (54 to 55 atoms): 97 to 310 s each on 16 vCPUs (AMD EPYC, AMD EPYC 9755, Intel Xeon).", "r²SCAN residual resistivity in our DFT code, in which at least one calculation stopped for want of memory, 3 runs: 79 to 165 s each on 16 vCPUs (AMD EPYC, AMD EPYC 9755, Intel Xeon 6975P-C).", "r²SCAN residual resistivity in our DFT code, 2 runs (216 to 217 atoms): 36 to 37 s each on one H100.", "PBEsol residual resistivity in our DFT code, in which at least one calculation stopped for want of memory, 3 runs: 149 to 305 s each on 16 vCPUs (AMD EPYC 9755, Intel Xeon).", "PBEsol residual resistivity in our DFT code, 2 runs (216 to 217 atoms): 29 to 32 s each on one H100.", "RPBE residual resistivity in our DFT code, in which at least one calculation stopped for want of memory, 3 runs: 131 to 189 s each on 16 vCPUs (AMD EPYC 9755, Intel Xeon).", "RPBE residual resistivity in our DFT code, 2 runs (216 to 217 atoms): 32 to 33 s each on one H100.", "LAK stresses of the perfect crystal, for its volume, in our DFT code (6 atoms): 75 s on 8 vCPUs (AMD EPYC).", "LAK residual resistivity in our DFT code, in which at least one calculation stopped for want of memory, 3 runs: 172 to 213 s each on 16 vCPUs (AMD EPYC 9755).", "LAK residual resistivity in our DFT code, 2 runs (216 to 217 atoms): 39 to 45 s each on one H100.", "r²SCAN residual resistivity in our DFT code, 5 runs (54 to 55 atoms): 73 to 146 s each on 16 vCPUs (AMD EPYC, Intel Xeon, Intel Xeon 6975P-C).", "r²SCAN single point on the perfect supercell in our DFT code, 2 runs (54 to 216 atoms): 20 to 110 s each on 16 vCPUs (AMD EPYC).", "PBEsol single point on the perfect supercell in our DFT code (216 atoms): 99 s on 16 vCPUs (AMD EPYC).", "RPBE single point on the perfect supercell in our DFT code (216 atoms): 96 s on 16 vCPUs (AMD EPYC).", "r²SCAN stresses of the perfect crystal, for its volume, in our DFT code (6 atoms): 72 s on 8 vCPUs (AMD EPYC).", "r²SCAN residual resistivity in our DFT code (216 atoms): 454 s on 32 vCPUs (AMD EPYC).", "PBEsol residual resistivity in our DFT code (216 atoms): 598 s on 32 vCPUs (Intel Xeon).", "RPBE residual resistivity in our DFT code (216 atoms): 513 s on 32 vCPUs (AMD EPYC).", "LAK residual resistivity in our DFT code (216 atoms): 1,447 s on 32 vCPUs (Intel Xeon)."]}